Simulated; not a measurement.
{"formula": "Mg2IrAu", "space_group": "I4/mmm", "property": "Mössbauer parameters", "of": {"nucleus": "197Au"}, "method": {"name": "r²SCAN", "program": "dft", "known_error": "Those of linear gold(I) were 11 to 38% too small, and those of square-planar gold(III) up to 1.9 mm/s off, most of all where the measured one is near zero."}, "notes": ["Spin–orbit coupling is left out, which can move the gradients at and beside Ir and Au. In our tests it moved some heavy elements' by next to nothing, and Bi's in Bi₂Se₃ by over half.", "The line was fitted to shifts from −1.47 to +2.45 mm/s, so one outside that range may be further off."], "values": {"sites": {"Au": {"isomer_shift_mm_per_s": null, "quadrupole_splitting_mm_per_s": 2.44, "Vzz_1e21_V_per_m2": 23.0, "asymmetry": 0, "Vzz_axis": "along c"}}}, "structure": {"cell": {"a": 4.236, "c": 7.05}, "sites": [["Mg", "4d", 0, 0.5, 0.25], ["Ir", "2a", 0, 0, 0], ["Au", "2b", 0, 0, 0.5]], "relaxed_in": "r²SCAN", "starting_structure": "a calculated one from the Alexandria database"}, "ground_state": {"method": "r²SCAN", "program": "dft", "energy_above_hull_meV_per_atom": 36, "magnetic_order": "none"}, "notes_on_the_results": {"notes": ["The parameters are for atoms at rest. Velocities are for the γ ray of 77.3 keV. The splitting has the sign of eQVzz, for the ground level's tabulated quadrupole moment Q of +547 mb (Stone, IAEA, INDC(NDS)-0833, 2021).", "At Au the isomer shift comes out as +3.38 mm/s.", "By Löwdin's projections in the DFT code, Au's d orbitals hold 9.76 electrons, and dxy + dx²−y² − (dxz + dyz)/2 − dz² is −0.04, with z along the axis of Vzz. These counts move charge from anions to cations, so they compare only between sites with like neighbours, and to about 0.03 electron. A positive imbalance makes Vzz more positive, but uneven p orbitals, which aren't counted, often outweigh it.", "The isomer shift is against a source in Pt, from the density at the nucleus by a straight line that is fitted to the measured shifts of 12 sites. It misses those by nearly a fifth of their range, so the shift isn't given as a value.", "The remaining notes are on the crystal's structure and ground state.", "The crystal lies 36 meV per atom above another structure of this formula, one from Alexandria in space group P4/mmm."]}, "run_times": {"this_property": ["r²SCAN single point with electric field gradients (4 atoms, 16,000 k-points): 2.7 min on 4 vCPUs (Intel Xeon).", "r²SCAN single point with electric field gradients on a coarser k-mesh as a check (4 atoms, 19×19×19 k-mesh): 33 s on 4 vCPUs (Intel Xeon).", "r²SCAN single point (4 atoms, 3,456 k-points): 28 s on 4 vCPUs (Intel Xeon).", "Together these used 15 vCPU-minutes."]}}